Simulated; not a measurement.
{"material": "amorphous Al₀.₆B₀.₄O₁.₅ on SiGe", "family": "amorphous insulators on silicon, germanium and other cubic channels", "design": {"channel": "SiGe", "host": "Al", "guest": "B", "share": 0.4, "nitrogen": 0}, "what": "one periodic stack of amorphous Al₀.₆B₀.₄O₁.₅ and SiGe(001), with two interfaces", "formula": "Al36B24Ge44O106Si44", "method": "A stack is periodic, with two abrupt interfaces on SiGe(001), and has no native oxide, interlayer, hydrogen or fixed charge. The insulator has just enough extra anions to take the electrons of the faces' cut bonds. The channel is an unstrained, ordered cell of eight atoms, and not a random alloy. The insulator was melted and quenched between the faces by the learned potential PET-MAD, with every mass set to 25 u, under restraints that keep the channel whole, its back bonds free of anions, the anions apart and the film unpolarised. Then r²SCAN relaxed it for up to about eight steps at one k-point, with the channel's inner planes held, and lined up the two sides by the potentials at their atoms. The insulator's edges are medians over 6 cells of the glass alone, which PET-MAD quenched and r²SCAN relaxed. They are from PBE0 with 1/ε∞ of exact exchange, in one snapshot of PET-MAD's zero-point and 300 K vibrations. The channel's edges are HSE06's at r²SCAN's lattice, with the valence edge raised as spin–orbit coupling raises r²SCAN's. The code is our DFT code, but for the channel's lattice and spin–orbit shift and the glass's ε∞, which are VASP's.", "check_against_measurements": {"summary": "This method failed its check, against internal photoemission from one group on 12 channels and photoemission from seven groups on silicon. Between channels, a change in the insulator's conduction edge over the channel's valence edge was 0.68 eV off (root mean square), where 0.5 was allowed and predicting no change gives 0.70. A change of insulator was 0.69 eV off for electrons, against 0.64, and 0.87 for holes, against 0.92. Without silica, both were about twice as far off as predicting no change. Against internal photoemission, the conduction edges of insulators other than silica lay 0.5 eV too low on silicon, on average, and 0.5 eV too high on germanium. Barriers for holes were 0.7 eV too high on average, and Al₂O₃'s and HfO₂'s on silicon 0.9 to 2.3 eV too high. Nine of the alloy channels weren't compared, SiGe among them. The channel's gap, which the barrier for electrons subtracts, is unchecked, as are the density, the permittivity and the bonds.", "properties": {}}, "caveats": ["The potential feels no long-range field, and it sets where the ions near the interface end up, and so the interface's dipole. Melting eight pairs again in r²SCAN moved their mean barriers by up to 0.7 eV, and the standard errors leave that out.", "A stack has a gap if r²SCAN gives it over 0.3 eV at its one k-point. The others are averaged in, and the mean is unsound if they are the majority.", "By our own rule, a cell is partly crystallised if its cations' strongest Bragg peak is over half a perfect crystal's. Glassy ones have 0.15 to 0.4 of it, and some lie between.", "The hybrid's gaps of these glasses can miss those of real films by about 2 eV either way. Silica's is 9.9 eV against a measured 8.9 (Afanas'ev and Stesmans, 2000)."], "this_stack": {"electron_barrier_ev": 2.818, "hole_barrier_ev": 4.625, "r2scan_gap_at_one_k_point_ev": 0.564}, "mean_of_all_stacks": {"electron_barrier_ev": 2.544, "hole_barrier_ev": 4.9, "percent_with_a_gap": 90.0}, "partly_crystallised": false, "strongest_bragg_peak_of_the_cations": 0.152, "mean_atom_of_the_channel_faces": {"bonds_to_insulator_anions": 1.938, "bonds_to_insulator_cations": 0.0, "bonds_along_the_face": 0.0, "share_with_under_four_bonds": 0.125}, "largest_force_left_ev_angstrom": 0.351, "quench_ps": 14.1, "structure_from_learned_potential": {"lattice_angstrom": [[11.106, 0.0, 0.0], [0.0, 11.106, 0.0], [0.0, 0.0, 33.071]], "sites_fractional": [["Si", 0.0316, 0.0143, 0.4216], ["Ge", 0.2277, 0.2361, 0.4177], ["Si", 0.0278, 0.5277, 0.4195], ["Ge", 0.2469, 0.7311, 0.423], ["Si", 0.5375, 0.0335, 0.425], ["Ge", 0.7577, 0.2416, 0.4189], ["Si", 0.5383, 0.525, 0.4213], ["Ge", 0.7412, 0.7409, 0.4113], ["Si", 0.118, 0.379, 0.377], ["Ge", 0.3866, 0.1267, 0.3814], ["Si", 0.1328, 0.8746, 0.3798], ["Ge", 0.3879, 0.6211, 0.3796], ["Si", 0.6321, 0.3795, 0.3791], ["Ge", 0.8909, 0.1188, 0.3781], ["Si", 0.6169, 0.8863, 0.378], ["Ge", 0.8933, 0.6281, 0.3747], ["Si", 0.0031, 0.2509, 0.3354], ["Ge", 0.2547, 0.0035, 0.3377], ["Si", 0.0111, 0.7591, 0.3351], ["Ge", 0.2514, 0.5015, 0.337], ["Si", 0.506, 0.2538, 0.3376], ["Ge", 0.7511, 0.0026, 0.3366], ["Si", 0.5023, 0.7516, 0.3367], ["Ge", 0.7517, 0.5033, 0.3359], ["Si", 0.1223, 0.125, 0.2938], ["Ge", 0.3778, 0.375, 0.2938], ["Si", 0.1223, 0.625, 0.2938], ["Ge", 0.3778, 0.875, 0.2938], ["Si", 0.6223, 0.125, 0.2938], ["Ge", 0.8778, 0.375, 0.2938], ["Si", 0.6223, 0.625, 0.2938], ["Ge", 0.8778, 0.875, 0.2938], ["Si", 0.0027, 0.0, 0.2519], ["Ge", 0.2472, 0.25, 0.2519], ["Si", 0.0027, 0.5, 0.2519], ["Ge", 0.2472, 0.75, 0.2519], ["Si", 0.5027, 0.0, 0.2519], ["Ge", 0.7472, 0.25, 0.2519], ["Si", 0.5027, 0.5, 0.2519], ["Ge", 0.7472, 0.75, 0.2519], ["Si", 0.1223, 0.375, 0.2099], ["Ge", 0.3778, 0.125, 0.2099], ["Si", 0.1223, 0.875, 0.2099], ["Ge", 0.3778, 0.625, 0.2099], ["Si", 0.6223, 0.375, 0.2099], ["Ge", 0.8778, 0.125, 0.2099], ["Si", 0.6223, 0.875, 0.2099], ["Ge", 0.8778, 0.625, 0.2099], ["Si", 0.0027, 0.25, 0.1679], ["Ge", 0.2472, 0.0, 0.1679], ["Si", 0.0027, 0.75, 0.1679], ["Ge", 0.2472, 0.5, 0.1679], ["Si", 0.5027, 0.25, 0.1679], ["Ge", 0.7472, 0.0, 0.1679], ["Si", 0.5027, 0.75, 0.1679], ["Ge", 0.7472, 0.5, 0.1679], ["Si", 0.1223, 0.125, 0.1259], ["Ge", 0.3778, 0.375, 0.1259], ["Si", 0.1223, 0.625, 0.1259], ["Ge", 0.3778, 0.875, 0.1259], ["Si", 0.6223, 0.125, 0.1259], ["Ge", 0.8778, 0.375, 0.1259], ["Si", 0.6223, 0.625, 0.1259], ["Ge", 0.8778, 0.875, 0.1259], ["Si", 0.9961, 0.006, 0.0854], ["Ge", 0.2436, 0.2524, 0.083], ["Si", 0.0029, 0.4975, 0.0819], ["Ge", 0.2478, 0.7489, 0.0835], ["Si", 0.5007, 0.0016, 0.0822], ["Ge", 0.7489, 0.2463, 0.0833], ["Si", 0.5032, 0.4993, 0.0853], ["Ge", 0.7434, 0.7533, 0.0845], ["Si", 0.1194, 0.3713, 0.0376], ["Ge", 0.3717, 0.1269, 0.0409], ["Si", 0.113, 0.8766, 0.0463], ["Ge", 0.3841, 0.6248, 0.0438], ["Si", 0.6156, 0.3685, 0.0438], ["Ge", 0.8996, 0.1492, 0.0405], ["Si", 0.6267, 0.8818, 0.04], ["Ge", 0.8715, 0.625, 0.0435], ["Si", 0.0438, 0.2601, 0.98], ["Ge", 0.2107, 0.0207, 0.0039], ["Si", 0.9724, 0.7756, 0.0063], ["Ge", 0.2726, 0.486, 0.0006], ["Si", 0.4761, 0.2715, 0.0008], ["Ge", 0.7778, 0.0035, 0.9988], ["Si", 0.524, 0.7316, 0.0037], ["Ge", 0.7209, 0.5121, 0.0021], ["O", 0.4397, 0.2373, 0.6], ["O", 0.0572, 0.2307, 0.8536], ["O", 0.9829, 0.9521, 0.4628], ["O", 0.8784, 0.5979, 0.6532], ["O", 0.3486, 0.7835, 0.6662], ["O", 0.7242, 0.5117, 0.8602], ["Al", 0.0612, 0.2847, 0.6352], ["B", 0.5952, 0.2441, 0.8497], ["Al", 0.0453, 0.0689, 0.8538], ["Al", 0.8223, 0.1593, 0.6381], ["O", 0.452, 0.6064, 0.5153], ["O", 0.5401, 0.065, 0.6546], ["O", 0.1129, 0.6583, 0.8966], ["Al", 0.0302, 0.9665, 0.5118], ["Al", 0.9827, 0.6285, 0.9268], ["O", 0.8758, 0.8296, 0.7011], ["Al", 0.7717, 0.1761, 0.8909], ["O", 0.2577, 0.729, 0.5551], ["B", 0.2524, 0.5725, 0.7774], ["Al", 0.2916, 0.9302, 0.8687], ["Al", 0.5525, 0.1396, 0.6071], ["B", 0.4227, 0.7488, 0.6349], ["B", 0.619, 0.4599, 0.6981], ["O", 0.8129, 0.0265, 0.7898], ["B", 0.123, 0.2685, 0.8173], ["O", 0.7947, 0.0571, 0.6774], ["O", 0.0025, 0.4934, 0.7058], ["Al", 0.9259, 0.9721, 0.6954], ["O", 0.5062, 0.3037, 0.8329], ["O", 0.91, 0.7802, 0.7887], ["O", 0.5805, 0.9611, 0.7815], ["O", 0.9159, 0.2765, 0.6579], ["O", 0.8271, 0.6776, 0.9187], ["Al", 0.4751, 0.6209, 0.8582], ["O", 0.2238, 0.5499, 0.8173], ["Al", 0.932, 0.7454, 0.6622], ["B", 0.8654, 0.3866, 0.9392], ["O", 0.0264, 0.777, 0.8476], ["O", 0.704, 0.8236, 0.573], ["B", 0.2226, 0.4687, 0.6386], ["O", 0.1175, 0.2109, 0.6973], ["O", 0.249, 0.3271, 0.8284], ["Al", 0.8837, 0.3909, 0.491], ["O", 0.1551, 0.5646, 0.7508], ["B", 0.0793, 0.308, 0.5467], ["O", 0.0762, 0.3924, 0.8054], ["B", 0.8353, 0.5616, 0.6187], ["O", 0.436, 0.8072, 0.9739], ["O", 0.4121, 0.3962, 0.5237], ["O", 0.6371, 0.6307, 0.4294], ["O", 0.0285, 0.7024, 0.9695], ["O", 0.5053, 0.9899, 0.4691], ["Al", 0.8896, 0.3848, 0.6977], ["Al", 0.0303, 0.341, 0.8947], ["B", 0.7931, 0.7683, 0.5925], ["O", 0.6419, 0.1324, 0.428], ["O", 0.5938, 0.5213, 0.7307], ["O", 0.0921, 0.7296, 0.6749], ["O", 0.9113, 0.5646, 0.7803], ["O", 0.1054, 0.2864, 0.937], ["Al", 0.1911, 0.853, 0.6568], ["Al", 0.0154, 0.4669, 0.7611], ["O", 0.0128, 0.2569, 0.581], ["O", 0.4572, 0.8598, 0.5346], ["O", 0.9704, 0.048, 0.7421], ["O", 0.4813, 0.7723, 0.8459], ["O", 0.11, 0.43, 0.6293], ["O", 0.5709, 0.6506, 0.9003], ["O", 0.1376, 0.4461, 0.8732], ["O", 0.5424, 0.2186, 0.9598], ["O", 0.9403, 0.4851, 0.4538], ["B", 0.5124, 0.242, 0.9205], ["B", 0.4485, 0.4918, 0.5017], ["O", 0.4059, 0.2725, 0.9058], ["O", 0.3166, 0.4256, 0.6141], ["Al", 0.1286, 0.5889, 0.6976], ["O", 0.6183, 0.9457, 0.8664], ["O", 0.7722, 0.46, 0.519], ["O", 0.2506, 0.5364, 0.6703], ["O", 0.2942, 0.9924, 0.6729], ["B", 0.9644, 0.1408, 0.571], ["O", 0.5427, 0.7641, 0.7565], ["O", 0.4875, 0.4662, 0.4618], ["B", 0.5583, 0.8794, 0.7498], ["O", 0.0991, 0.8606, 0.5383], ["O", 0.6854, 0.2257, 0.6226], ["Al", 0.7183, 0.5009, 0.5631], ["Al", 0.1783, 0.0946, 0.6689], ["O", 0.6789, 0.8285, 0.934], ["Al", 0.6408, 0.0635, 0.6969], ["O", 0.0884, 0.1177, 0.988], ["Al", 0.3212, 0.2764, 0.5088], ["O", 0.1575, 0.0022, 0.8787], ["O", 0.4074, 0.8878, 0.9101], ["O", 0.0045, 0.9607, 0.8092], ["O", 0.9569, 0.473, 0.924], ["Al", 0.3775, 0.346, 0.8599], ["O", 0.9936, 0.0981, 0.5347], ["O", 0.8191, 0.2689, 0.4658], ["O", 0.1324, 0.6192, 0.4338], ["O", 0.939, 0.3191, 0.7445], ["O", 0.6143, 0.6271, 0.9847], ["B", 0.3709, 0.8832, 0.9496], ["O", 0.3047, 0.7765, 0.469], ["O", 0.3605, 0.131, 0.5204], ["O", 0.8955, 0.0896, 0.5992], ["Al", 0.2939, 0.2726, 0.595], ["B", 0.1788, 0.8146, 0.5669], ["O", 0.3724, 0.5079, 0.8757], ["O", 0.2422, 0.7798, 0.8593], ["O", 0.9037, 0.3201, 0.9745], ["O", 0.1173, 0.1801, 0.7883], ["B", 0.8589, 0.6648, 0.7921], ["O", 0.1286, 0.1163, 0.435], ["O", 0.451, 0.6438, 0.6194], ["O", 0.1914, 0.1912, 0.6262], ["O", 0.2738, 0.949, 0.9605], ["Al", 0.4421, 0.937, 0.668], ["O", 0.1776, 0.859, 0.6052], ["Al", 0.5606, 0.8783, 0.5747], ["O", 0.068, 0.977, 0.6697], ["B", 0.6839, 0.5728, 0.8277], ["O", 0.8739, 0.8752, 0.9912], ["Al", 0.2324, 0.5443, 0.9018], ["O", 0.6486, 0.1568, 0.7378], ["O", 0.6138, 0.2336, 0.8931], ["O", 0.749, 0.4575, 0.9473], ["O", 0.7904, 0.6358, 0.5871], ["O", 0.3827, 0.3742, 0.987], ["O", 0.3626, 0.5973, 0.7648], ["O", 0.7326, 0.4077, 0.6873], ["B", 0.8537, 0.9961, 0.9089], ["Al", 0.5622, 0.8255, 0.8959], ["Al", 0.7057, 0.5709, 0.9091], ["O", 0.8796, 0.8096, 0.6164], ["Al", 0.4615, 0.4914, 0.6197], ["O", 0.744, 0.6614, 0.8075], ["O", 0.5616, 0.5619, 0.8156], ["O", 0.6888, 0.1831, 0.8321], ["B", 0.9236, 0.0108, 0.7793], ["Al", 0.5114, 0.9216, 0.8288], ["O", 0.8787, 0.878, 0.9103], ["B", 0.1309, 0.7451, 0.8667], ["Al", 0.4621, 0.0172, 0.519], ["B", 0.1725, 0.4423, 0.8307], ["O", 0.2402, 0.5424, 0.9529], ["O", 0.5514, 0.9292, 0.7108], ["B", 0.982, 0.835, 0.8155], ["O", 0.8937, 0.0679, 0.8768], ["O", 0.5914, 0.4539, 0.5908], ["O", 0.0185, 0.3575, 0.5176], ["O", 0.3784, 0.9974, 0.8325], ["B", 0.7901, 0.7996, 0.9231], ["O", 0.5603, 0.037, 0.566], ["O", 0.2649, 0.3076, 0.4619], ["O", 0.8614, 0.3038, 0.903], ["O", 0.545, 0.4366, 0.6641], ["Al", 0.3634, 0.7359, 0.5167], ["Al", 0.0417, 0.1967, 0.7429], ["O", 0.7826, 0.0633, 0.9347], ["Al", 0.5163, 0.6132, 0.7646], ["O", 0.8062, 0.4444, 0.6085], ["Al", 0.6767, 0.0977, 0.7847], ["Al", 0.6738, 0.3809, 0.6333], ["O", 0.4889, 0.8527, 0.6224], ["O", 0.2041, 0.2954, 0.5497]]}, "structure_after_r2scan": {"lattice_angstrom": [[11.106, 0.0, 0.0], [0.0, 11.106, 0.0], [0.0, 0.0, 33.071]], "sites_fractional": [["Si", 0.0261, 0.005, 0.4177], ["Ge", 0.22, 0.2259, 0.4162], ["Si", 0.0205, 0.5258, 0.4189], ["Ge", 0.2378, 0.7286, 0.4203], ["Si", 0.5204, 0.0408, 0.4265], ["Ge", 0.7509, 0.2314, 0.4172], ["Si", 0.5339, 0.5156, 0.4191], ["Ge", 0.726, 0.7268, 0.4055], ["Si", 0.1129, 0.3744, 0.3783], ["Ge", 0.3807, 0.1278, 0.3793], ["Si", 0.1307, 0.8698, 0.3773], ["Ge", 0.3827, 0.6172, 0.38], ["Si", 0.6301, 0.3721, 0.3786], ["Ge", 0.8852, 0.1143, 0.3768], ["Si", 0.6059, 0.8858, 0.3809], ["Ge", 0.8909, 0.6271, 0.3732], ["Si", 0.9999, 0.248, 0.3352], ["Ge", 0.2527, 0.0002, 0.3363], ["Si", 0.0081, 0.757, 0.3335], ["Ge", 0.2472, 0.4966, 0.337], ["Si", 0.5037, 0.2522, 0.3362], ["Ge", 0.7444, 0.9968, 0.3367], ["Si", 0.4985, 0.7479, 0.3369], ["Ge", 0.7477, 0.4992, 0.3353], ["Si", 0.1223, 0.125, 0.2938], ["Ge", 0.3778, 0.375, 0.2938], ["Si", 0.1223, 0.625, 0.2938], ["Ge", 0.3778, 0.875, 0.2938], ["Si", 0.6223, 0.125, 0.2938], ["Ge", 0.8778, 0.375, 0.2938], ["Si", 0.6223, 0.625, 0.2938], ["Ge", 0.8778, 0.875, 0.2938], ["Si", 0.0027, 0.0, 0.2519], ["Ge", 0.2472, 0.25, 0.2519], ["Si", 0.0027, 0.5, 0.2519], ["Ge", 0.2472, 0.75, 0.2519], ["Si", 0.5027, 0.0, 0.2519], ["Ge", 0.7472, 0.25, 0.2519], ["Si", 0.5027, 0.5, 0.2519], ["Ge", 0.7472, 0.75, 0.2519], ["Si", 0.1223, 0.375, 0.2099], ["Ge", 0.3778, 0.125, 0.2099], ["Si", 0.1223, 0.875, 0.2099], ["Ge", 0.3778, 0.625, 0.2099], ["Si", 0.6223, 0.375, 0.2099], ["Ge", 0.8778, 0.125, 0.2099], ["Si", 0.6223, 0.875, 0.2099], ["Ge", 0.8778, 0.625, 0.2099], ["Si", 0.0027, 0.25, 0.1679], ["Ge", 0.2472, 0.0, 0.1679], ["Si", 0.0027, 0.75, 0.1679], ["Ge", 0.2472, 0.5, 0.1679], ["Si", 0.5027, 0.25, 0.1679], ["Ge", 0.7472, 0.0, 0.1679], ["Si", 0.5027, 0.75, 0.1679], ["Ge", 0.7472, 0.5, 0.1679], ["Si", 0.1223, 0.125, 0.1259], ["Ge", 0.3778, 0.375, 0.1259], ["Si", 0.1223, 0.625, 0.1259], ["Ge", 0.3778, 0.875, 0.1259], ["Si", 0.6223, 0.125, 0.1259], ["Ge", 0.8778, 0.375, 0.1259], ["Si", 0.6223, 0.625, 0.1259], ["Ge", 0.8778, 0.875, 0.1259], ["Si", 0.9957, 0.0056, 0.0855], ["Ge", 0.2484, 0.2501, 0.0826], ["Si", 0.0051, 0.4958, 0.0822], ["Ge", 0.2485, 0.7495, 0.084], ["Si", 0.4996, 0.002, 0.0828], ["Ge", 0.7484, 0.2467, 0.0841], ["Si", 0.5007, 0.5021, 0.0847], ["Ge", 0.7464, 0.7493, 0.0851], ["Si", 0.1271, 0.3727, 0.0381], ["Ge", 0.3783, 0.127, 0.0384], ["Si", 0.1162, 0.8782, 0.0467], ["Ge", 0.3833, 0.6298, 0.0418], ["Si", 0.6178, 0.3705, 0.0442], ["Ge", 0.9032, 0.1563, 0.0412], ["Si", 0.6241, 0.8779, 0.0424], ["Ge", 0.8773, 0.6245, 0.0431], ["Si", 0.0508, 0.2641, 0.9821], ["Ge", 0.214, 0.0198, 0.0037], ["Si", 0.9778, 0.7769, 0.0067], ["Ge", 0.2783, 0.4834, 0.9998], ["Si", 0.4858, 0.2743, 0.9991], ["Ge", 0.7856, 0.9942, 0.0122], ["Si", 0.5268, 0.7345, 0.0022], ["Ge", 0.7228, 0.5158, 0.0041], ["O", 0.4457, 0.2194, 0.6111], ["O", 0.0447, 0.2346, 0.8584], ["O", 0.9754, 0.9315, 0.4569], ["O", 0.8794, 0.5771, 0.6509], ["O", 0.3452, 0.7484, 0.6608], ["O", 0.729, 0.5028, 0.864], ["Al", 0.0579, 0.2641, 0.6222], ["B", 0.5843, 0.2128, 0.8442], ["Al", 0.0362, 0.0703, 0.8508], ["Al", 0.8322, 0.123, 0.6357], ["O", 0.4457, 0.6081, 0.5072], ["O", 0.5501, 0.0179, 0.6495], ["O", 0.1223, 0.6606, 0.8968], ["Al", 0.0206, 0.937, 0.506], ["Al", 0.9853, 0.637, 0.9257], ["O", 0.882, 0.8039, 0.6993], ["Al", 0.7787, 0.1823, 0.9011], ["O", 0.2548, 0.7154, 0.5511], ["B", 0.2661, 0.5341, 0.7709], ["Al", 0.277, 0.9245, 0.8627], ["Al", 0.5575, 0.1166, 0.6084], ["B", 0.4209, 0.7055, 0.6305], ["B", 0.634, 0.4147, 0.6988], ["O", 0.7925, 0.9864, 0.7813], ["B", 0.1162, 0.2547, 0.8228], ["O", 0.8022, 0.0257, 0.6759], ["O", 0.0074, 0.4604, 0.7019], ["Al", 0.934, 0.946, 0.6962], ["O", 0.4994, 0.2891, 0.8331], ["O", 0.9124, 0.7529, 0.7872], ["O", 0.5652, 0.9068, 0.7765], ["O", 0.9353, 0.2353, 0.6552], ["O", 0.8258, 0.6804, 0.9189], ["Al", 0.4727, 0.5972, 0.8549], ["O", 0.2421, 0.52, 0.8118], ["Al", 0.9323, 0.7241, 0.6587], ["B", 0.8707, 0.3964, 0.9425], ["O", 0.9965, 0.7557, 0.8521], ["O", 0.6981, 0.8011, 0.5681], ["B", 0.2189, 0.4386, 0.6313], ["O", 0.1589, 0.1614, 0.7093], ["O", 0.2433, 0.3031, 0.8334], ["Al", 0.8776, 0.3853, 0.4874], ["O", 0.1646, 0.5333, 0.7457], ["B", 0.0711, 0.2951, 0.5406], ["O", 0.084, 0.3719, 0.8031], ["B", 0.832, 0.5394, 0.6174], ["O", 0.4541, 0.8015, 0.9653], ["O", 0.4033, 0.4006, 0.5227], ["O", 0.6352, 0.619, 0.43], ["O", 0.031, 0.7121, 0.9678], ["O", 0.4674, 0.0266, 0.4713], ["Al", 0.9054, 0.3417, 0.6957], ["Al", 0.03, 0.3479, 0.8968], ["B", 0.7831, 0.7451, 0.5899], ["O", 0.6402, 0.1199, 0.4302], ["O", 0.6133, 0.4652, 0.7336], ["O", 0.0929, 0.7023, 0.6706], ["O", 0.9235, 0.5395, 0.7759], ["O", 0.1093, 0.2971, 0.9388], ["Al", 0.1906, 0.8275, 0.6523], ["Al", 0.0255, 0.4388, 0.7571], ["O", 0.0003, 0.2349, 0.5723], ["O", 0.4462, 0.859, 0.5309], ["O", 0.9723, 0.0184, 0.7442], ["O", 0.4383, 0.7244, 0.83], ["O", 0.1028, 0.4102, 0.6216], ["O", 0.564, 0.6431, 0.8984], ["O", 0.1332, 0.449, 0.8701], ["O", 0.5603, 0.224, 0.9585], ["O", 0.9265, 0.4909, 0.4526], ["B", 0.524, 0.2292, 0.9189], ["B", 0.4424, 0.4899, 0.4978], ["O", 0.4125, 0.2491, 0.9066], ["O", 0.3121, 0.3898, 0.6083], ["Al", 0.1307, 0.5594, 0.6924], ["O", 0.6024, 0.8826, 0.8622], ["O", 0.7665, 0.444, 0.5177], ["O", 0.248, 0.5023, 0.6642], ["O", 0.2984, 0.9615, 0.6643], ["B", 0.9587, 0.1142, 0.5638], ["O", 0.5578, 0.7098, 0.7469], ["O", 0.4846, 0.4526, 0.4596], ["B", 0.5585, 0.8272, 0.7436], ["O", 0.0841, 0.8322, 0.5345], ["O", 0.6955, 0.1936, 0.6219], ["Al", 0.7132, 0.4745, 0.5627], ["Al", 0.1863, 0.0712, 0.6687], ["O", 0.6788, 0.8275, 0.937], ["Al", 0.6446, 0.0169, 0.6926], ["O", 0.0972, 0.1194, 0.986], ["Al", 0.3137, 0.2789, 0.5102], ["O", 0.152, 0.0073, 0.8759], ["O", 0.3849, 0.8657, 0.9052], ["O", 0.9782, 0.9393, 0.8126], ["O", 0.9609, 0.4816, 0.9252], ["Al", 0.376, 0.3266, 0.8623], ["O", 0.9895, 0.0716, 0.5278], ["O", 0.8207, 0.2602, 0.4627], ["O", 0.1263, 0.6157, 0.4336], ["O", 0.9586, 0.2841, 0.7428], ["O", 0.6166, 0.6283, 0.9848], ["B", 0.3632, 0.8696, 0.946], ["O", 0.2909, 0.7842, 0.4661], ["O", 0.3572, 0.1458, 0.5387], ["O", 0.8971, 0.0619, 0.5936], ["Al", 0.3035, 0.2279, 0.5892], ["B", 0.167, 0.792, 0.563], ["O", 0.3711, 0.4886, 0.8769], ["O", 0.2094, 0.7882, 0.8475], ["O", 0.9114, 0.3313, 0.9775], ["O", 0.0988, 0.1479, 0.7998], ["B", 0.8661, 0.6352, 0.7891], ["O", 0.1228, 0.1049, 0.4335], ["O", 0.451, 0.5966, 0.619], ["O", 0.1865, 0.1682, 0.6241], ["O", 0.2736, 0.9323, 0.9624], ["Al", 0.4434, 0.8961, 0.6623], ["O", 0.1611, 0.834, 0.6015], ["Al", 0.5552, 0.8587, 0.5704], ["O", 0.0722, 0.9547, 0.6691], ["B", 0.6902, 0.5482, 0.8284], ["O", 0.8764, 0.8754, 0.9933], ["Al", 0.232, 0.5371, 0.9012], ["O", 0.6302, 0.112, 0.732], ["O", 0.6202, 0.2123, 0.8892], ["O", 0.7535, 0.4642, 0.95], ["O", 0.7765, 0.6121, 0.5871], ["O", 0.3909, 0.3746, 0.9847], ["O", 0.3764, 0.5428, 0.7566], ["O", 0.748, 0.3649, 0.6856], ["B", 0.8503, 0.9996, 0.9103], ["Al", 0.5529, 0.8092, 0.9044], ["Al", 0.7051, 0.5721, 0.9104], ["O", 0.8685, 0.7877, 0.614], ["Al", 0.4607, 0.4409, 0.62], ["O", 0.7523, 0.6262, 0.8047], ["O", 0.5699, 0.5301, 0.8161], ["O", 0.651, 0.1387, 0.8226], ["B", 0.9079, 0.9811, 0.7785], ["Al", 0.4937, 0.8699, 0.8248], ["O", 0.8753, 0.8813, 0.9109], ["B", 0.1146, 0.7403, 0.8641], ["Al", 0.4486, 0.0218, 0.5233], ["B", 0.1774, 0.4262, 0.8289], ["O", 0.2409, 0.5396, 0.9522], ["O", 0.5529, 0.8817, 0.7049], ["B", 0.9623, 0.8138, 0.8178], ["O", 0.8852, 0.0732, 0.8775], ["O", 0.5933, 0.4144, 0.5903], ["O", 0.015, 0.3494, 0.5116], ["O", 0.3818, 0.9763, 0.8296], ["B", 0.7889, 0.8017, 0.9237], ["O", 0.5566, 0.0214, 0.5656], ["O", 0.2724, 0.2789, 0.4617], ["O", 0.8629, 0.3115, 0.9074], ["O", 0.558, 0.4022, 0.6645], ["Al", 0.3547, 0.7345, 0.5116], ["Al", 0.0584, 0.1585, 0.7479], ["O", 0.7841, 0.0646, 0.9377], ["Al", 0.5282, 0.5657, 0.763], ["O", 0.8097, 0.4203, 0.6069], ["Al", 0.6502, 0.0505, 0.7789], ["Al", 0.6826, 0.3488, 0.6323], ["O", 0.4862, 0.81, 0.6162], ["O", 0.1926, 0.2861, 0.5477]]}, "definitions": "The barrier for holes is the channel's valence edge less the insulator's, and that for electrons is the insulator's conduction edge less the channel's. By our own rule, the glass's valence edge passes over one filled level for every 20 anions, which in oxides usually puts it 0.2 to 0.7 eV under the highest, and with nitrogen can put it further. Its conduction edge passes over up to as many empty levels that are spread over fewer than ten atoms.", "run_times": ["r²SCAN and HSE06 on the channel's crystal in our DFT code (8 atoms): 40 s on 16 vCPUs (AMD EPYC).", "melt, quench and vibrations of the glass with PET-MAD, 6 runs (125 atoms): 1,230 to 2,895 s each on 4 vCPUs (AMD EPYC, Intel Xeon).", "r²SCAN relaxation of the glass in our DFT code, 6 runs (125 atoms): 151 to 278 s each on 16 vCPUs (AMD EPYC).", "levels of the glass in our DFT code, once with HSE06 and twice with dielectric-dependent PBE0, 6 runs (125 atoms): 172 to 465 s each on 16 vCPUs (AMD EPYC, Intel Xeon).", "melt and quench of the insulator on the channel with PET-MAD, 10 runs (254 atoms): 1,267 to 2,051 s each on 16 vCPUs (AMD EPYC).", "r²SCAN relaxation of the stack in our DFT code, 10 runs (254 atoms): 159 to 677 s each on 16 vCPUs (AMD EPYC, Intel Xeon)."]}